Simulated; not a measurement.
{"material": "A free film of tetragonal (P4₂/nmc) ZrO2 with (100) faces, 16 layers of cations thick, at its crystal's own lattice, bare", "series": ["A free film of tetragonal (P4₂/nmc) ZrO2 with (100) faces, at its crystal's own lattice, bare. What changes is the thickness.", "A free film of a compound in the phase tetragonal (P4₂/nmc) with (100) faces, 16 layers of cations thick, at its crystal's own lattice, bare. What changes is the compound.", "A free film of ZrO2 with faces that come from the fluorite cube's {110}, 16 layers of cations thick, at its crystal's own lattice, bare. What changes is the phase and its face."], "method": "Plane-wave PAW DFT in VASP 6.6.1, with static nuclei and a 600 eV cutoff, on a neutral periodic film of Zr32O64 with 14 Å of vacuum and a dipole correction. It was cut from the crystal's r²SCAN+rVV10 structure (indexed on a cell of 3.595, 3.595 and 5.204 Å at 90.0°, 90.0° and 90.0°), with a face of 5.204 × 7.189 Å at 90.0°. Energies are on a 2×1 k-mesh that is shifted off Γ. Levels are on a 2×2 one with Γ, which can miss a band's edge, and so are HSE06's energies, as differences from r²SCAN+rVV10's. One-shot HSE06 is HSE06's energy and levels on r²SCAN+rVV10's orbitals, without self-consistency. There is no vibrational energy, substrate or electrode. The learned potential PET-MAD, with an electrostatic term of ours, relaxed 209 arrangements of a face on 1 cut between the layers of cations, with the inside held, and then 10 whole films. It also relaxed 6 starts made from the forms that like films take at another thickness or strain, in a smaller cell or in a like compound. With steps from PET-MAD, r²SCAN+rVV10 relaxed 1 structure. No larger cell was searched, and no other phase unless this film or a like one fell into it. Every atom was free, with no symmetry. The other functionals' values are single points on that structure and on its crystal's. By our own marks, a film keeps its phase if at most a twentieth of its middle layers' bonds break, as few are new, and as vectors they lie within 0.3 Å of the crystal's on average, and keep 40% of the differences between their lengths. A bond that moves by over 1.2 Å counts as broken.", "known_errors": ["r²SCAN+rVV10's bare surface energies, as means over Wulff shapes, against 17 measured on oxides, nearly all by calorimetry on powders: 28% off on average (our mark is 25%), and 7 are too large in size; the changes between them are 79% off (mark 50%), and 37 of 49 go the right way. This missed our marks. The measurements disagree too: monoclinic ZrO2 has 3.45 J/m² by its heat of solution (Radha et al., 2009), and 1.93 by that of adsorbing water (Drazin and Castro, 2015).", "r²SCAN+rVV10's shifts of the outer atoms, against 18 from diffraction on TiO2, Al2O3, MgO and ZnO: 64% off on average (our mark is 40%), and 12 are too large in size; 16 of 18 have the right sign. This missed our marks.", "The crystals' ionisation energies in HSE06, one-shot or self-consistent, against 9 from photoemission on oxides and GaN: 7% off on average (our mark is 10%), and 3 are too large in size; the changes between them are 71% off (mark 50%), and 24 of 27 go the right way. This missed our marks.", "A search with twice the effort, from another seed, found a lower form, by over 0.02 J/m², in 0 of 40 bare films that keep their phase. The largest gain was 0.00 J/m², or 0% of their mean surface energy.", "The records give the forms so found, but a film with no such start may have missed as much.", "In PBEsol, Quantum ESPRESSO's energies for each area differ from VASP's by 1.1% on average, in 82 of our bare films.", "On average over the 319 of our bare ZrO2 films that had both, one-shot HSE06 differs from self-consistent HSE06 by 0.2% in the energy for each area, +0.05 eV (+0.6%) in the ionisation energy and +0.12 eV (+2.4%) in the gap."], "thickness_at_the_crystal's_density_nm": 2.88, "r²SCAN+rVV10_phase": "Of the 128 bonds that its middle has as cut, it has broken 0, and it has made 0 new. As vectors they lie 0.06 Å from the crystal's, and have 103% of the differences between their lengths. The coordination there is 6.7. So it keeps its phase.", "energies": {"about": "The film's energy over that of its crystal, for the area of its two faces, so it's their mean.", "surface_energy_J_per_m2": {"r²SCAN+rVV10": 1.651, "r²SCAN": 1.392, "PBEsol": 1.28, "LDA": 1.533, "one-shot HSE06": 1.26, "spread_as_percent_of_the_main_value": 24}, "the_compound's_usual_phase": "monoclinic (P2₁/c)", "the_film's_energy_over_that_phase's_crystal_meV_per_cation": {"r²SCAN+rVV10": 301.9, "r²SCAN": 282.9, "PBEsol": 265.4, "LDA": 278.5, "one-shot HSE06": 280.6}, "its_own_crystal's_part_of_that_meV_per_cation": {"r²SCAN+rVV10": 60.9, "r²SCAN": 79.8, "PBEsol": 78.7, "LDA": 54.7, "one-shot HSE06": 96.6}}, "r²SCAN+rVV10_stress": {"about": "The film's stress beyond its crystal's, as the mean of its two faces. It's positive where a face would shrink, and x is along the cell's first axis.", "surface_stress_N_per_m": {"xx": -4.19, "yy": 7.83, "xy": -0.04}}, "levels_eV": {"the_top's_vacuum_over_the_bottom's": {"r²SCAN+rVV10": 0.0, "r²SCAN": 0.0, "PBEsol": 0.0, "LDA": 0.0}, "about_the_edges": "Against the vacuum beside each face. The film's own edges are its last filled and first empty levels, wherever in the film they lie. The crystal's edges are those of the bulk, placed by the mean potential at the middle layers' cations, so they leave out surface states and confinement.", "the_film's_own_edges": {"r²SCAN+rVV10": {"top": {"ionisation_energy": 5.88, "electron_affinity": 1.93}, "bottom": {"ionisation_energy": 5.87, "electron_affinity": 1.92}, "gap": 3.95}, "one-shot HSE06": {"top": {"ionisation_energy": 6.63, "electron_affinity": 1.5}, "bottom": {"ionisation_energy": 6.63, "electron_affinity": 1.5}, "gap": 5.13}}, "the_crystal's_edges": {"r²SCAN+rVV10": {"top": {"ionisation_energy": 6.17, "electron_affinity": 1.59}, "bottom": {"ionisation_energy": 6.17, "electron_affinity": 1.59}, "gap": 4.58}, "one-shot HSE06": {"top": {"ionisation_energy": 6.89, "electron_affinity": 1.1}, "bottom": {"ionisation_energy": 6.89, "electron_affinity": 1.1}, "gap": 5.79}}}, "r²SCAN+rVV10_structure": {"about": "Coordinations are Hoppe's effective ones, with their weighted bond lengths. An anion's charge is Bader's, with its hydrogens'. A face's anions are those down to 1.2 Å under its outer layer of cations.", "space_group_within_0.05_A": "P2_1/m", "its_cut_leaves_two_like_faces": true, "the_crystal": {"coordination": 6.7, "bond_A": 2.156, "bader_charge_e": 2.69, "anions": ["8 O on 4 cations at 2.23 Å, -1.34 e"]}, "layers_of_cations_from_the_top": {"coordination": [5.6, 6.6, 6.0, 6.7, 6.4, 6.7, 6.6, 6.7, 6.7, 6.6, 6.7, 6.4, 6.7, 6.0, 6.6, 5.6], "bond_A": [2.116, 2.148, 2.116, 2.156, 2.145, 2.158, 2.154, 2.157, 2.157, 2.154, 2.158, 2.145, 2.156, 2.116, 2.148, 2.116], "bader_charge_e": [2.62, 2.65, 2.66, 2.69, 2.68, 2.69, 2.69, 2.69, 2.69, 2.69, 2.69, 2.68, 2.69, 2.66, 2.65, 2.62]}, "spacings_between_them_A": [1.209, 2.369, 1.491, 2.021, 1.665, 1.89, 1.731, 1.854, 1.731, 1.89, 1.664, 2.02, 1.492, 2.368, 1.209], "their_changes_from_the_crystal's_percent": [-32.8, 31.8, -17.0, 12.4, -7.4, 5.2, -3.7, 3.2, -3.7, 5.2, -7.4, 12.4, -17.0, 31.7, -32.8], "each_face's_anions_and_any_foreign_ones_inside": {"top": ["4 O on 3 cations at 2.16 Å, -1.32 e"], "bottom": ["4 O on 3 cations at 2.16 Å, -1.32 e"]}, "cell_A": [[5.204, 0.0, 0.0], [0.0, 7.189, 0.0], [0.0, 0.0, 41.3]], "fractional_positions": {"O": "0.4069 0.0002 0.8309; 0.4069 0.5002 0.8309; 0.9362 0.0001 0.8293; 0.9362 0.5001 0.8293; 0.4524 0.2502 0.7863; 0.4524 0.7502 0.7863; 0.9404 0.2501 0.7844; 0.9404 0.7501 0.7844; 0.7658 0.0001 0.7417; 0.7658 0.5001 0.7417; 0.2575 0.0002 0.7378; 0.2575 0.5002 0.7378; 0.8381 0.7500 0.6960; 0.8381 0.2500 0.6960; 0.3449 0.7502 0.6955; 0.3449 0.2502 0.6955; 0.7197 0.5001 0.6529; 0.7197 0.0001 0.6529; 0.2178 0.5001 0.6515; 0.2178 0.0001 0.6515; 0.3136 0.2501 0.6087; 0.3136 0.7501 0.6087; 0.8123 0.2500 0.6087; 0.8123 0.7500 0.6087; 0.7049 0.0000 0.5655; 0.7049 0.5000 0.5655; 0.2046 0.0000 0.5650; 0.2046 0.5000 0.5650; 0.3024 0.7500 0.5218; 0.3024 0.2500 0.5218; 0.8020 0.7500 0.5216; 0.8020 0.2500 0.5216; 0.6984 0.5000 0.4784; 0.6984 0.0000 0.4784; 0.1980 0.5000 0.4782; 0.1980 0.0000 0.4782; 0.2960 0.2500 0.4350; 0.2960 0.7500 0.4350; 0.7957 0.2500 0.4345; 0.7957 0.7500 0.4345; 0.6882 0.0000 0.3913; 0.6882 0.5000 0.3913; 0.1869 0.9999 0.3913; 0.1869 0.4999 0.3913; 0.2825 0.7499 0.3485; 0.2825 0.2499 0.3485; 0.7806 0.7500 0.3470; 0.7806 0.2500 0.3470; 0.1555 0.4999 0.3045; 0.1555 0.9999 0.3045; 0.6623 0.5000 0.3040; 0.6623 0.0000 0.3040; 0.2433 0.7499 0.2622; 0.2433 0.2499 0.2622; 0.7351 0.7499 0.2583; 0.7351 0.2499 0.2583; 0.5608 0.0000 0.2156; 0.5608 0.5000 0.2156; 0.0489 0.9998 0.2137; 0.0489 0.4998 0.2137; 0.5650 0.7500 0.1707; 0.5650 0.2500 0.1707; 0.0942 0.7498 0.1691; 0.0942 0.2498 0.1691", "Zr": "0.1874 0.2502 0.8221; 0.1874 0.7502 0.8221; 0.6755 0.5001 0.7928; 0.6755 0.0001 0.7928; 0.0651 0.7502 0.7355; 0.0651 0.2502 0.7355; 0.5493 0.0001 0.6994; 0.5493 0.5001 0.6994; 0.0240 0.2501 0.6504; 0.0240 0.7501 0.6504; 0.5146 0.5001 0.6101; 0.5146 0.0001 0.6101; 0.0067 0.7500 0.5643; 0.0067 0.2500 0.5643; 0.5022 0.0000 0.5224; 0.5022 0.5000 0.5224; 0.9983 0.2500 0.4775; 0.9983 0.7500 0.4775; 0.4938 0.5000 0.4356; 0.4938 0.0000 0.4356; 0.9858 0.7499 0.3899; 0.9858 0.2499 0.3899; 0.4765 0.9999 0.3496; 0.4765 0.4999 0.3496; 0.9513 0.2499 0.3006; 0.9513 0.7499 0.3006; 0.4355 0.4999 0.2645; 0.4355 0.9999 0.2645; 0.8256 0.7499 0.2072; 0.8256 0.2499 0.2072; 0.3138 0.9999 0.1779; 0.3138 0.4999 0.1779"}}, "run_times": ["a crystal's r²SCAN+rVV10 relaxation in VASP, with steps from PET-MAD, 2 runs (12 atoms): 274 to 305 s each on 16 vCPUs (AMD EPYC).", "a search of the faces with the learned potential PET-MAD, 2 runs (96 atoms): 240 to 317 s each on 16 vCPUs (AMD EPYC, Intel Xeon).", "a film's r²SCAN+rVV10 relaxation in VASP, with steps from PET-MAD (96 atoms): 2,375 s on 32 vCPUs (AMD EPYC).", "relaxations with the learned potential PET-MAD (96 atoms): 89 s on 8 vCPUs (AMD EPYC).", "a film's single points in VASP, in r²SCAN+rVV10, r²SCAN, PBEsol and the LDA, with Bader's charges by critic2 (96 atoms): 1,786 s on 32 vCPUs (AMD EPYC).", "a film's one-shot HSE06 single point in VASP, after one in r²SCAN+rVV10 (96 atoms): 2,320 s on 32 vCPUs (AMD EPYC).", "a crystal's single points in VASP, in r²SCAN+rVV10, r²SCAN, PBEsol and the LDA, with Bader's charges by critic2 (12 atoms): 193 s on 8 vCPUs (AMD EPYC).", "a crystal's one-shot HSE06 single point in VASP, after one in r²SCAN+rVV10, 3 runs (12 atoms): 183 to 250 s each on 8 vCPUs (AMD EPYC).", "a crystal's single points in VASP, in r²SCAN+rVV10, r²SCAN, PBEsol and the LDA, with Bader's charges by critic2, 2 runs (12 atoms): 155 to 179 s each on 16 vCPUs (AMD EPYC)."]}